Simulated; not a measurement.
{"formula": "Rb4Mo5O15(SeO3)2·2H2O", "space_group": "C2", "property": "orbital make-up of the electronic states", "method": {"name": "r²SCAN, with Löwdin's projections of the states", "program": "our DFT code", "known_error": "In our tests on 61 crystals, our DFT code and VASP agreed within 0.05 eV on a centre and 1 point on a share nine times in ten, but another choice of orbitals often changes a share by 10 to 60% of itself, and typically moves a centre by 0.1 eV, or by 0.3 for an early metal's d and 0.7 for a metal's p."}, "notes": ["Our DFT code projects the states on free atoms' orbitals, made orthogonal by Löwdin's method, and our own script averages over energy, so counts and shares are approximate.", "A shell's centre is the mean energy of the middle 80% of its filled states, over all its element's atoms, and its marks are the means around their 10% and 90% points. Its count includes its share of the bonds, so a formally empty shell has one too.", "What a shell has below the lowest energy that is counted, as in the 2s bands of N, O and F, is left out, so its count can be short.", "Energies are from the valence-band top, and states are counted down to −12 eV, or −17 for Rb 4p. A shell may have gaps between its marks, so its centre is a mean and needn't be a level. Weight in a distant band can pull a mark far out, and the centre too.", "The shares of the highest filled and the lowest empty state are means over any states that are degenerate with them. Those within 0.3 eV can differ, since a flatter band nearby can outweigh that state.", "The rest of the states lies in shells that aren't named, such as most elements' outer s, or in no orbital, as between the atoms. Most metals' empty p shells aren't projected on, so their neighbours' counts and shares take in part of that weight.", "These states are calculated without spin–orbit coupling, which would split Rb 4p and Se 4p.", "The remaining notes are on the crystal's structure and ground state.", "In a wide-gap oxide of Ti, V, Nb, Ta, Mo or W, the gap in r²SCAN is typically 0 to 15% below the measured edge of absorption, by our tests."], "values": {"filled_shells": {"Rb 4p": {"electrons_per_atom": 6.0, "centre_eV": -8.49, "lower_mark_eV": -8.8, "upper_mark_eV": -8.2}, "Mo 4d": {"electrons_per_atom": 3.4, "centre_eV": -4.0, "lower_mark_eV": -5.7, "upper_mark_eV": -2.8}, "H 1s": {"electrons_per_atom": 0.4, "centre_eV": -6.46, "lower_mark_eV": -7.1, "upper_mark_eV": -3.5}, "Se 4p": {"electrons_per_atom": 2.1, "centre_eV": -4.73, "lower_mark_eV": -6.5, "upper_mark_eV": -1.1}, "O 2p": {"electrons_per_atom": 4.8, "centre_eV": -2.49, "lower_mark_eV": -5.5, "upper_mark_eV": -0.8}}, "shares_within_0.3_eV_of_the_valence_band_top_percent": {"O 2p": 79, "Se 4p": 10, "Mo 4d": 1, "the rest": 11}, "shares_within_0.3_eV_of_the_conduction_band_bottom_percent": {"Mo 4d": 62, "O 2p": 33, "Se 4p": 1, "the rest": 4}, "shares_of_the_highest_filled_state_percent": {"O 2p": 78, "Se 4p": 10, "Mo 4d": 1, "the rest": 11}, "shares_of_the_lowest_empty_state_percent": {"Mo 4d": 62, "O 2p": 34, "the rest": 4}}, "structure": {"cell": {"a": 19.811, "b": 10.281, "c": 12.183, "beta": 108.85}, "sites": [["Rb", "4c", 0.0123, 0, 0.2465], ["Rb", "4c", 0.1734, 0.8053, 0.7696], ["Rb", "4c", 0.1805, 0.2109, 0.9186], ["Rb", "4c", 0.1881, 0.761, 0.4149], ["Mo", "2a", 0, 0.3381, 0], ["Mo", "2b", 0, 0.6374, 0.5], ["Mo", "4c", 0.0986, 0.8454, 0.0408], ["Mo", "4c", 0.0991, 0.127, 0.5609], ["Mo", "4c", 0.1444, 0.4432, 0.629], ["Mo", "4c", 0.1464, 0.5338, 0.1071], ["H", "4c", 0.1903, 0.2035, 0.2253], ["H", "4c", 0.1638, 0.2747, 0.3754], ["H", "4c", 0.193, 0.0675, 0.1739], ["H", "4c", 0.1975, 0.395, 0.3369], ["Se", "4c", 0.0074, 0.6193, 0.83], ["Se", "4c", 0.0196, 0.3575, 0.3377], ["O", "2a", 0, 0.894, 0], ["O", "2b", 0, 0.0853, 0.5], ["O", "4c", 0.0339, 0.2355, 0.9197], ["O", "4c", 0.0419, 0.7406, 0.4315], ["O", "4c", 0.0552, 0.311, 0.6296], ["O", "4c", 0.056, 0.5109, 0.9321], ["O", "4c", 0.0568, 0.7542, 0.8582], ["O", "4c", 0.0594, 0.4659, 0.446], ["O", "4c", 0.0596, 0.6658, 0.1158], ["O", "4c", 0.0711, 0.2254, 0.3797], ["O", "4c", 0.0765, 0.5801, 0.633], ["O", "4c", 0.081, 0.4002, 0.1216], ["O", "4c", 0.1167, 0.064, 0.6991], ["O", "4c", 0.1297, 0.9056, 0.1805], ["O", "4c", 0.1303, 0.9549, 0.9637], ["O", "4c", 0.1363, 0.0136, 0.4954], ["O", "4c", 0.1635, 0.7028, 0.0531], ["O", "4c", 0.1651, 0.268, 0.588], ["O", "4c", 0.1862, 0.4382, 0.7752], ["O", "4c", 0.1969, 0.159, 0.1587], ["O", "4c", 0.1902, 0.5487, 0.254], ["O", "4c", 0.2017, 0.5269, 0.5757], ["O", "4c", 0.2048, 0.4467, 0.0581], ["O", "4c", 0.2061, 0.3038, 0.3581]], "relaxed_in": "r²SCAN", "starting_structure": "a measured one from the Crystallography Open Database"}, "ground_state": {"method": "r²SCAN", "program": "our DFT code", "energy_above_hull_meV_per_atom": 1, "magnetic_order": "none"}, "notes_on_the_results": {"notes": ["The highest energy at which Rb 4p holds most of the states is −8.17 eV, and the next band begins 1.05 eV above that."]}, "run_times": {"this_property": ["Our DFT code, r²SCAN single point with density of states (76 atoms, 3×3×3 k-mesh, 180-point k-mesh for the density of states): 26 min on 16 vCPUs (Intel Xeon)."]}}